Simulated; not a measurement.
{"formula": "YFe2SiB", "space_group": "I4mm", "property": "magnetic ground state among collinear orders", "method": {"name": "r²SCAN", "program": "dft", "known_error": "On metals of V to Ni other than oxides and halides in our tests, it told rightly whether a magnet has a net moment or is an antiferromagnet in 82 of 96, made strong magnets' net moments 14% too large on average, and gave moments to 13 of 22 that have no magnetic order. Its competing phases and elements may have used any of our builds. Put on one zero, their energies agreed within 0.13 meV per atom in nine of ten, but about one magnetic run in fifty ended in another state."}, "notes": ["The moments are spins alone, and a site's is that within a sphere whose radius is about 0.4 of its atom's shortest bond.", "r²SCAN puts the magnetic metals Cr, Fe and Co too low in energy beside many of their compounds, so one that has been made can seem unstable, most of all where that element is among its competing phases.", "Plain r²SCAN's moments in the antiferromagnetic metals that we tested were about right where the measured ones are large, but 1 to 2 μB too high where those are about 2 μB or less. Plain r²SCAN also gives moments, small or large, to many metals that have no magnetic order."], "caution": "Some of these results are doubtful; see the notes after them.", "structure": {"cell": {"a": 3.643, "c": 10.031}, "sites": [["Y", "2a", 0, 0, 0], ["Fe", "4b", 0, 0.5, 0.2321], ["Si", "2a", 0, 0, 0.3796], ["B", "2a", 0, 0, 0.6065]], "relaxed_in": "r²SCAN", "starting_structure": "a calculated one from the Open Quantum Materials Database"}, "values": {"magnetic_order": "antiferromagnetic", "kind_of_order_is_decided_in_this_method": true, "net_moment_μB_per_formula_unit": 0.0, "site_moments_μB": {"Y": [0.04, -0.04], "Fe": [2.0, -2.0], "Si": [0.06, -0.06], "B": [0.15, -0.15]}, "list_of_orders": [{"order": "the ground state's order (spins opposed in none of the Fe–Fe pairs at 2.59 Å and all at 4.98 Å)", "energy_meV_per_magnetic_atom": -11.0}, {"order": "spins opposed in none of the Fe–Fe pairs at 2.59 Å and half at 4.98 Å", "energy_meV_per_magnetic_atom": -2.1}, {"order": "parallel spins", "energy_meV_per_magnetic_atom": 0}, {"order": "spins opposed in half of the Fe–Fe pairs at 2.59 Å and half at 4.98 Å", "energy_meV_per_magnetic_atom": 92}, {"order": "spins opposed in all of the Fe–Fe pairs at 2.59 Å and none at 4.98 Å", "energy_meV_per_magnetic_atom": 200}]}, "ground_state": {"method": "r²SCAN", "program": "dft", "energy_above_hull_meV_per_atom": 98}, "notes_on_the_results": {"notes": ["By their coarse meshes of k-points, the list's energies can be several meV off.", "Spins are parallel out to 3.64 Å, and opposed in all of the Fe–Fe pairs at 5.02 Å and in none at 5.15 Å. The spins form alternating (001) layers, 5.0 Å apart.", "This is the lowest state found from 15 collinear starts. The list's distances and energies, per Fe, are from rougher runs with fewer k-points, on the structure relaxed from parallel spins. With the two compared states relaxed and with the full k-points, this state lies 15.4 meV per Fe below parallel spins. The list leaves out further states, from +189 up."]}}